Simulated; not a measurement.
{"formula": "Mg4Ir7P6", "space_group": "Im-3m", "property": "optical response and colour of a metal", "method": {"name": "r²SCAN", "program": "dft", "known_error": "In our tests on 21 metals, its reflectance near 633 nm missed the measured one by 4 percentage points in the median, but by 19 to 28 in copper, TiN and AuAl₂, and in an earlier test by 38 in VN."}, "notes": ["The spectrum is that of independent particles, without local fields or spin–orbit coupling. The free electrons' damping isn't calculated, but taken as 0.1 eV. The transitions between bands are smeared by 0.1 eV, and their lifetimes, which would smooth peaks and dips, are left out.", "A reflectance is a flat surface's at normal incidence, and the colour is that of its mirror reflection in daylight. They and ε are means over polarisations. The film is free-standing and has that mean ε, and the sunlight is AM1.5G. The sphere is far smaller than the wavelength, and a value for a range is a mean over photon energy.", "The lowest plasmon is taken as the first energy at which ε₁ rises through zero with an ε₂ under 2, or under 5 if that zero is sharp. The strongest peak of energy loss can lie far higher. Over 8 eV ε₁ often grazes zero, so the plasmon can be many eV wide, and another zero could have counted. Its energy hasn't been tested against measurement."], "values": {"unscreened_plasma_energy_of_free_electrons_eV": 2.66, "lowest_plasmon_eV": 22.54, "interband_onset_eV": null, "reflectance_percent": {"450 nm": 48, "550 nm": 50, "633 nm": 48, "650 nm": 47}, "permittivity_at_633_nm": {"ε1": 18, "ε2": 18}, "interband_ε2": {"0.5 eV": 21, "0.75 eV": 12, "1 eV": 13, "1.25 eV": 13, "1.5 eV": 13, "2 eV": 19, "3 eV": 12, "5 eV": 8.3}, "colour_CIELAB": {"L*": 76, "a*": -2, "b*": 3, "C*": 4}, "sunlight_absorbed_by_an_opaque_piece_percent": 54, "daylight_through_a_10_nm_film_percent": 20, "absorption_of_a_small_sphere_in_water_um2_per_um3": {"400 to 700 nm": 11, "700 to 1350 nm": 3.8}, "mean_interband_ε2_from_800_to_2500_nm": 14}, "structure": {"cell": {"a": 7.884}, "sites": [["Mg", "8c", 0.25, 0.25, 0.25], ["Ir", "2a", 0, 0, 0], ["Ir", "12d", 0.25, 0, 0.5], ["P", "12e", 0.3197, 0, 0]], "relaxed_in": "r²SCAN", "starting_structure": "a calculated one from the Open Quantum Materials Database"}, "ground_state": {"method": "r²SCAN", "program": "dft", "energy_above_hull_meV_per_atom": 0, "magnetic_order": "none"}, "notes_on_the_results": {"notes": ["The mean ε₁ first rises through zero at 0.60 eV, but with an ε₂ of 21 that is too damped to count as a plasmon. The lowest zero that is sharp, or has little loss, is the plasmon at 22.54 eV.", "Up to 8 eV, the mean ε₂ of the transitions between bands has local peaks of 17 at 1.1 eV, 22 at 2.2 eV, 17 at 3.6 eV and 11 at 6.8 eV. It is already over 1 at 0.3 eV, the lowest energy that is looked at, so no onset is given. A clear window, in which it stays under 1 just above the plasmon, is looked for only where the plasmon lies under 5 eV.", "Between 0.5 and 5 eV, a small sphere of it in water absorbs with its most prominent peak at 2.92 eV, where its cross-section for each volume is 20 μm² per μm³ and ε is 2.7 + 12i. By 5 eV that cross-section has risen further, to 48. The sphere's plasmon needs ε₁ near −3.5 and a small ε₂."]}, "run_times": {"this_property": ["r²SCAN single point with independent-particle optics (17 atoms, 7×7×7 k-mesh, 206 bands, k·p interpolation between the k-points): 77 s on 4 vCPUs (AMD EPYC)."]}}